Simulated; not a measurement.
{"formula": "ScAg3Zn2", "space_group": "P6_3/mmc", "property": "orbital make-up of the electronic states", "method": {"name": "r²SCAN, with Löwdin's projections of the states", "program": "our DFT code", "known_error": "In our tests on 61 crystals, our DFT code and VASP agreed within 0.05 eV on a centre and 1 point on a share nine times in ten, but another choice of orbitals often changes a share by 10 to 60% of itself, and typically moves a centre by 0.1 eV, or by 0.3 for an early metal's d and 0.7 for a metal's p."}, "notes": ["Our DFT code projects the states on free atoms' orbitals, made orthogonal by Löwdin's method, and our own script averages over energy, so counts and shares are approximate.", "A shell's centre is the mean energy of the middle 80% of its filled states, over all its element's atoms, and its marks are the means around their 10% and 90% points. Its count includes its share of the bonds, so a formally empty shell has one too.", "In our tests against measurement (in arXiv:1505.05245 and arXiv:2007.11150), r²SCAN put the d states of Zn and Cd 1.6 to 3.2 eV too high.", "Energies are from the Fermi level, and states are counted down to −12 eV, or −17 for Sc 3d and Zn 3d. A shell may have gaps between its marks, so its centre is a mean and needn't be a level. Weight in a distant band can pull a mark far out, and the centre too.", "Densities of states are of both spins, and are converged to about 5%, except beside narrow peaks and in dips. Those at the Fermi level are averaged over about 0.1 eV, so beside a steep edge they take in its tail.", "The d shell of Sc is wide enough to take in part of the neighbours' states, so its weight in the filled states and at the Fermi level can be too high."], "caution": "Some of these results are doubtful; see the notes after them.", "values": {"filled_shells": {"Sc 3d": {"electrons_per_atom": 2.0, "centre_eV": -1.89, "lower_mark_eV": -5.9, "upper_mark_eV": -0.2}, "Ag 4d": {"electrons_per_atom": 9.8, "centre_eV": -5.15, "lower_mark_eV": -6.3, "upper_mark_eV": -4.2}, "Zn 3d": {"electrons_per_atom": 10.0, "centre_eV": -7.55, "lower_mark_eV": -7.7, "upper_mark_eV": -6.9}}, "states_at_the_fermi_level_per_eV_per_atom": 0.47, "mean_states_per_eV_per_atom_in_ranges_from_the_fermi_level": {"−1.5 to 0 eV": 0.4, "−0.3 to 0 eV": 0.42, "0 to 0.3 eV": 0.53, "0 to 1.5 eV": 0.51}, "shares_at_the_fermi_level_percent": {"Sc 3d": 44, "Ag 4d": 6, "Zn 3d": 1, "the rest": 49}, "states_at_the_fermi_level_per_eV_per_atom_of_its_element": {"Sc 3d": 1.26, "Ag 4d": 0.054, "Zn 3d": 0.008}}, "structure": {"cell": {"a": 4.514, "c": 11.674}, "sites": [["Sc", "2b", 0, 0, 0.25], ["Ag", "2a", 0, 0, 0], ["Ag", "4f", "1/3", "2/3", 0.1136], ["Zn", "4f", "1/3", "2/3", 0.626]], "relaxed_in": "r²SCAN", "starting_structure": "a calculated one from the Alexandria database"}, "ground_state": {"method": "r²SCAN", "program": "our DFT code", "energy_above_hull_meV_per_atom": 64, "magnetic_order": "none"}, "notes_on_the_results": {"notes": ["Within 1.5 eV of the Fermi level the density of states, per eV and atom and averaged over about 0.1 eV, is highest (0.68) at +1.00 eV. Within 1.5 eV of the Fermi level it is lowest (0.36) at +0.65 eV.", "The rest of the states lies in shells that aren't named, such as most elements' outer s, or in no orbital, as between the atoms. At the Fermi level it is so large that the named shells are a poor description. Most metals' empty p shells aren't projected on, so their neighbours' counts and shares take in part of that weight."]}, "run_times": {"this_property": ["Our DFT code, r²SCAN single point with density of states (12 atoms, 243 k-points, 1,734-point k-mesh for the density of states): 17 s on 16 vCPUs (Intel Xeon)."]}}